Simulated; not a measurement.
{"material": "amorphous H₄₀N₃₀B₂₀Si₁₀ at 2.261 g/cm³", "nominal_atomic_percent": {"B": 20.0, "H": 40.0, "N": 30.0, "Si": 10.0}, "how_its_cells_were_made": "Learned potentials (NEPs) cooled 6 melts of about 140 atoms (starting temperature 3600 to 3900 K) at 7.8 to 33 K/ps, at the stated density. Of several coolings of each, the amorphous one of lowest energy was annealed by the learned potential PET-MAD. The amorphous ones were 6 from the NEP fitted to PBEsol. VASP, in r²SCAN+rVV10 without spin, then relaxed each glass's atoms at 0 K. Springs hindered gas molecules from forming while it was hot. The density is an input. So fast a quench leaves far more dangling bonds than a real film has, and the composition may really crystallise or unmix.", "cell": "Number 4 of 6. One cell's values scatter about the glass's.", "atoms_in_the_cell": {"B": 28, "H": 56, "N": 42, "Si": 14}, "structure": {"method": "A learned potential's quench, last relaxed in r²SCAN+rVV10 by our DFT code.", "cubic_cell_side_angstrom": 9.948, "positions_angstrom": {"B": [[1.45, 7.71, 5.32], [9.63, 1.8, 7.03], [7.64, 9.11, 1.97], [2.66, 5.93, 9.19], [3.82, 6.22, 2.82], [4.01, 5.61, 6.91], [2.76, 4.36, 1.69], [7.45, 6.29, 7.42], [7.6, 4.19, 6.31], [9.41, 3.34, 5.1], [9.55, 5.89, 5.46], [0.27, 4.48, 1.85], [5.42, 3.49, 5.48], [4.27, 1.6, 6.88], [1.64, 6.76, 1.61], [3.78, 0.32, 4.6], [5.25, 4.12, 1.9], [0.37, 9.14, 1.82], [1.69, 5.73, 6.9], [6.33, 7.72, 7.67], [1.84, 4.86, 3.38], [7.78, 4.28, 2.07], [5.19, 8.24, 4.05], [4.17, 1.9, 1.16], [6.69, 2.15, 7.31], [9.84, 4.24, 7.42], [1.05, 9.59, 7.05], [2.34, 0.77, 2.77]], "H": [[0.68, 7.58, 7.34], [2.52, 4.79, 9.47], [9.29, 3.49, 3.95], [2.28, 3.71, 3.19], [9.88, 9.19, 5.2], [3.71, 3.66, 8.51], [3.9, 8.81, 6.84], [1.81, 2.74, 9.19], [7.07, 7.03, 8.5], [8.65, 9.1, 4.41], [0.6, 0.21, 3.6], [8.47, 7.8, 0.33], [5.59, 9.67, 1.7], [2.6, 7.77, 5.76], [5.97, 7.74, 9.95], [5.7, 0.14, 9.14], [2.59, 3.3, 1.16], [3.89, 6.05, 9.6], [8.96, 9.81, 7.27], [8.76, 2.51, 2.42], [1.62, 3.42, 5.02], [4.49, 3.29, 3.66], [5.45, 4.18, 9.34], [0.33, 4.09, 0.13], [4.26, 2.05, 9.91], [0.84, 4.83, 4.03], [8.0, 3.68, 9.75], [7.56, 4.48, 8.39], [5.53, 6.16, 4.1], [9.79, 0.43, 8.58], [2.53, 1.04, 8.92], [3.45, 4.77, 6.27], [8.6, 6.52, 7.43], [8.96, 6.47, 9.46], [7.64, 2.94, 6.7], [8.54, 8.44, 6.46], [7.92, 9.8, 9.11], [4.42, 9.2, 9.13], [4.44, 1.09, 7.96], [9.56, 1.77, 0.32], [6.93, 2.32, 8.48], [9.47, 1.28, 4.96], [1.51, 7.62, 4.14], [3.34, 8.65, 3.24], [8.9, 0.66, 1.49], [2.64, 6.48, 4.52], [7.24, 2.31, 4.58], [3.53, 5.06, 4.55], [1.47, 9.76, 5.02], [5.23, 7.36, 7.99], [4.44, 6.38, 6.09], [0.4, 3.3, 2.05], [9.39, 5.02, 8.24], [2.06, 0.26, 7.16], [6.85, 4.59, 4.3], [5.95, 6.56, 5.99]], "N": [[9.01, 7.48, 9.48], [5.4, 2.86, 6.85], [2.85, 6.34, 7.7], [6.52, 0.1, 1.84], [4.05, 4.92, 1.94], [6.76, 7.04, 6.37], [6.83, 1.49, 4.17], [5.17, 6.83, 3.41], [1.36, 4.43, 7.29], [3.04, 7.24, 2.04], [9.12, 4.5, 6.02], [8.97, 5.13, 2.09], [9.78, 0.42, 7.55], [0.44, 7.57, 2.08], [0.82, 6.46, 5.99], [3.17, 0.91, 1.54], [2.96, 5.69, 3.97], [4.03, 9.03, 3.9], [0.89, 9.15, 5.6], [1.18, 8.31, 7.88], [6.97, 0.76, 6.85], [5.39, 7.41, 0.75], [2.78, 1.21, 4.09], [7.05, 4.86, 7.6], [7.61, 7.62, 2.19], [2.9, 2.2, 6.73], [8.9, 9.65, 1.81], [6.34, 8.75, 4.68], [3.51, 8.76, 9.33], [1.81, 6.85, 0.04], [1.14, 0.08, 2.76], [0.97, 9.44, 0.4], [9.59, 2.85, 7.92], [4.29, 3.38, 4.65], [7.85, 2.84, 2.13], [9.57, 2.04, 5.62], [6.48, 4.92, 2.0], [8.73, 6.61, 4.47], [1.54, 5.23, 1.9], [5.18, 2.64, 1.94], [4.58, 0.66, 5.72], [6.61, 4.24, 5.22]], "Si": [[6.21, 0.39, 5.34], [2.39, 3.25, 7.94], [6.57, 1.71, 2.49], [2.8, 2.59, 5.09], [6.25, 6.66, 2.0], [9.04, 6.78, 2.74], [2.93, 8.1, 7.66], [5.27, 4.37, 7.88], [7.86, 8.0, 5.18], [6.77, 9.62, 8.21], [9.33, 3.05, 9.58], [0.65, 8.0, 9.54], [3.69, 7.39, 0.51], [2.47, 0.18, 0.13]]}}, "density": {"method": "It's an input.", "g_per_cm3": 2.26}, "pressure": {"method": "The static pressure at that density, in r²SCAN+rVV10 by our DFT code.", "known_error": "It was within 1.5 GPa of VASP's in 19 films. It depends on the quench, and isn't a prediction of a deposited film's stress.", "gpa": 8.8}, "thermal_conductivity": {"method": "Calculated by the harmonic theory of Allen and Feldman, in r²SCAN+rVV10 without spin, by our plane-wave PAW DFT code. That relaxed the cell's atoms again at its volume, to 0.003 eV/Å, and found its force constants by perturbation theory, at 500 eV and the k-point (¼, ¼, ¼). They were interpolated to 4×4×4 wavevectors, with the long-ranged forces of the Born charges. A mode's diffusivity sums its couplings to the others by the heat flux, and we gave that sum's delta function a Gaussian's standard deviation of 2.1 meV, which is four spacings of the lower half of the modes. The modes have Bose–Einstein statistics, and the structure is frozen at every temperature. Anharmonicity, the long free paths of sound waves, any electrons' heat and a film's interfaces are left out.", "known_error": "It failed its check, and can read far too low. For 17 films of silicon nitride, silicon and carbon at room temperature, it gave a median 0.7 of the measured value, and 0.4 to 1.0 for eight in ten. It told them apart no better than one constant does. Hydrogenated silicon came out at a third of the measured value, and a bulk diamond-like carbon at under a tenth. Three carbon films read 0.8 to 1.5 at room temperature, and 0.4 to 0.9 at 100 K.", "cautions": ["Some of these results are doubtful; see the notes after them."], "at_300_k_w_per_m_k": 1.02, "along_x_y_and_z_at_300_k_w_per_m_k": [1.16, 1.19, 0.717], "by_temperature_w_per_m_k": {"100 K": 0.401, "150 K": 0.611, "200 K": 0.778, "250 K": 0.912, "300 K": 1.02, "400 K": 1.18, "500 K": 1.29, "600 K": 1.36}, "notes_on_the_results": {"cautions": ["In this cell, some interpolated modes away from Γ are imaginary, and are left out.", "In this cell, halving or doubling the Gaussian changes the value at 100 K by 14%."]}}, "dielectric_response": {"method": "Perturbation theory in r²SCAN+rVV10 by our DFT code, on a shifted 2×2×2 mesh, with the ions' part from the harmonic modes at Γ. One soft mode can dominate that part in a cell.", "known_error": "These weren't checked against measurements, and defect levels in a quenched cell's gap can inflate them. In 16 cells the electronic constant was a median 7% above that of a method in VASP, and the static one 11%.", "electronic_dielectric_constant": 3.98, "static_dielectric_constant": 9.73, "mean_born_charges_e": {"B": 1.69, "H": -0.08, "N": -2.0, "Si": 2.94}}, "run_times": ["r²SCAN+rVV10 relaxation, perturbation theory with a field and Allen–Feldman sums in our DFT code (140 atoms): 728 s on 16 vCPUs (AMD EPYC)."]}